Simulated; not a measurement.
{"formula": "SrPdSi3", "space_group": "I4mm", "property": "vacancy", "of": {"defect": "Pd vacancy", "ends_as": "Si on Pd's site beside a vacancy of Si", "charge": 0}, "method": {"name": "r²SCAN supercell, relaxed in a fixed cell", "program": "dft", "known_error": "In 25 pure metals the vacancy's energy was 0.3 eV from the measured one on average and up to 1.1 eV off; no alloy or metallic compound was checked, and of magnetic compounds only two oxides, whose O vacancies were 0.3 and 0.9 eV too high."}, "notes": ["It is in a supercell of 50 atoms that repeats every 9.6 Å.", "In the compound the chemical potential of Pd is at most its element's, and wherever it is lower, the vacancy costs less by as much."], "structure": {"cell": {"a": 4.303, "c": 10.038}, "sites": [["Sr", "2a", 0, 0, 0], ["Pd", "2a", 0, 0, 0.3585], ["Si", "2a", 0, 0, 0.607], ["Si", "4b", 0, 0.5, 0.244]], "relaxed_in": "r²SCAN", "starting_structure": "a calculated one from the Materials Cloud three-dimensional crystals database, as copied in the data set Massive Atomic Diversity"}, "values": {"formation_energy_with_its_atom_put_in_its_element_eV": 2.47, "the_same_with_no_atom_moved_eV": 3.13, "element_as": "fcc Pd (space group Fm-3m, ferromagnetic in r²SCAN, unlike the real metal; the moments lower that metal by about 10 meV per Pd atom)", "change_of_net_moment_muB": 0.0}, "ground_state": {"method": "r²SCAN", "program": "dft", "energy_above_hull_meV_per_atom": 8, "magnetic_order": "none"}, "notes_on_the_results": {"notes": ["Relaxing moves the nearest atoms: 5 Si by between 2.39 Å inwards and 0.07 Å outwards. One Si atom moves into the empty site and leaves its own, so the defect is an antisite beside a vacancy of Si. The distances that shorten by 0.4 Å or more, to under 3.6 Å, are 2 Si–Sr from 5.45 to 3.35 Å, 2 Si–Si from 3.04 to 2.45 Å and 2 Si–Si from 4.27 to 2.49 Å.", "A learned potential (PET-OMat) gave DFT its first guess, and found no other low minimum by pushing the atoms around this vacancy. The potential also relaxed nearby atoms of other elements into the empty site. Only its lowest result was a further starting structure for DFT, with one Si moved in from 2.4 Å away. That led to the lowest form. A form with the site still empty could persist behind a barrier, which wasn't calculated. Such a search can miss a still lower form. Also relaxed: the same site from its first guess, 0.41 eV higher (its largest move is Si's 0.29 Å and its shortest new contact is Si–Si at 2.60 Å)."]}, "run_times": {"this_property": ["The learned potential PET-OMat, relaxations of a supercell with a vacancy (49 atoms, 1 defect position): 36 s on 16 vCPUs (Intel Xeon).", "r²SCAN relaxation in a fixed cell (49 atoms, 18 k-points, 5 steps): 36 s on 16 vCPUs (AMD EPYC).", "r²SCAN single point, 5 runs: from 21 s (5 atoms, 1,750 k-points) to 3.2 min (49 atoms, 175 k-points) on 16 vCPUs (AMD EPYC), summing to 5.3 min.", "r²SCAN single point (5 atoms, 180 k-points): 11 s on 4 vCPUs (AMD EPYC).", "r²SCAN relaxation in a fixed cell, 2 runs (18 k-points): 76 s (49 atoms, 4 steps) and 3.0 min (50 atoms, 5 steps) on 16 vCPUs (Intel Xeon).", "r²SCAN single point, 2 runs (49 atoms, 18 k-points, spin-polarised): 4.0 to 4.2 min each on 4 vCPUs (Intel Xeon).", "r²SCAN single point (49 atoms, 175 k-points): 8.0 min on 16 vCPUs (Intel Xeon).", "Together these used 5.6 vCPU-hours.", "Its runs, timed or not, include those on the perfect crystal, but not any shared ones behind its element's energy.", "Besides those, the learned potential PET-OMat, relaxations with an atom of another element moved into the empty site: 8 min on 16 vCPUs (AMD EPYC), for 64 vacancies at once."]}}